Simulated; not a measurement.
{"formula": "Ba2Sr3Sb3", "space_group": "P6_3/mcm", "property": "relaxed structure and formation energy", "method": {"name": "r²SCAN+rVV10", "program": "dft", "known_error": "On compounds with a large volume per atom in our tests, it missed measured formation enthalpies by 0.06 eV per atom and volumes by 1.7% on average. Its competing phases and elements may have used any of our builds. Put on one zero, their energies agreed within 0.13 meV per atom in nine of ten, but about one magnetic run in fifty ended in another state."}, "notes": ["A learned potential took the relaxation's first steps, and DFT finished it. No distortion of lower symmetry was looked for, except any that an order of spins or orbitals brings, so the crystal may be unstable against one.", "The values with spin–orbit coupling rest on a further run, with no atom moved and the spins started along c. All the others leave it out.", "The hull is built from a list of measured and predicted phases of these elements, in the same method. Most of those were relaxed by a learned potential and then loosely by DFT, which in a few left the potential's cell as it was.", "The states at the Fermi level are averaged over about 0.1 eV.", "The formation energy is relative to bcc Ba, fcc Sr (ferromagnetic in r²SCAN+rVV10, unlike the real metal; the moments lower that metal by about 8 meV per Sr atom) and rhombohedral Sb.", "Our list of phases has no other structure of this formula, so none was compared."], "caution": "Some of these results are doubtful; see the notes after them.", "values": {"formation_energy_eV_per_atom": -1.219, "energy_above_hull_meV_per_atom": 20, "cohesive_energy_eV_per_atom": 3.55, "band_gap_eV": 0.0, "states_at_fermi_level_per_eV_per_atom": 0.13, "unenhanced_sommerfeld_coefficient_mJ_per_K2_per_mol_of_atoms": 0.31, "density_g_per_cm3": 4.79, "volume_Å3_per_atom": 39.13, "magnetic_order": "ferromagnetic", "kind_of_order_is_decided_in_this_method": false, "net_moment_μB_per_formula_unit": 0.9, "formation_energy_with_spin_orbit_eV_per_atom": -1.22, "band_gap_with_spin_orbit_eV": 0.0, "states_at_fermi_level_with_spin_orbit_per_eV_per_atom": 0.12, "dimensions_of_bonding": 3, "is_polar": false, "nearest_neighbours_Å": {"Sr–Sb": 3.3, "Ba–Sb": 3.58}, "neighbours": {"Ba": "6 Sb at 3.58 Å, 2 Ba at 3.81 Å and 6 Sr at 4.16 Å", "Sr": "5 Sb (2 at 3.30, 1 at 3.52 and 2 at 4.02 Å), 4 Ba at 4.16 Å and 2 Sr at 4.29 Å", "Sb": "5 Sr (2 at 3.30, 1 at 3.52 and 2 at 4.02 Å) and 4 Ba at 3.58 Å"}, "lowest_mixture_of_other_formulas": [{"formula": "Sr5Sb3", "space_group": "P6_3/mcm", "share_of_atoms": 0.6, "formation_energy_eV_per_atom": -1.224, "structure_is_from": "the Materials Project"}, {"formula": "Ba5Sb3", "space_group": "P6_3/mcm", "share_of_atoms": 0.4, "formation_energy_eV_per_atom": -1.262, "structure_is_from": "the Materials Project"}], "energy_above_that_mixture_meV_per_atom": 20}, "structure": {"cell": {"a": 9.742, "c": 7.618}, "sites": [["Ba", "4d", "1/3", "2/3", 0], ["Sr", "6g", 0.2542, 0, 0.25], ["Sb", "6g", 0.6155, 0, 0.25]], "relaxed_in": "r²SCAN+rVV10", "before_relaxation": {"source": "a calculated one from the Alexandria database", "space_group": "P6_3/mcm", "cell": {"a": 9.801, "c": 7.772}, "sites": [["Ba", "4d", "1/3", "2/3", 0], ["Sr", "6g", 0.255, 0, 0.25], ["Sb", "6g", 0.6153, 0, 0.25]]}}, "notes_on_the_results": {"notes": ["The relaxed crystal is itself among the listed phases, one from Alexandria.", "The magnetic order is undecided, since a rougher run with opposed spins, which are slight within the atomic spheres, ended near or below parallel spins and wasn't followed up. DFT often gives a metal weak moments that the real one lacks, so this one's may not be real.", "It has no gap, as the valence and conduction bands overlap, by at least 0.23 eV.", "With spin–orbit coupling it has no gap, as the valence and conduction bands, of both spins together, overlap by at least 0.24 eV. Without it there is none, as they overlap by at least 0.23 eV. The two overlaps come from different k-points, so a change in them needn't all be the coupling's."]}, "run_times": {"relaxation_and_ground_state": ["The learned potential PET-MAD, first guess at the structure, which DFT may not use (16 atoms): 13 s on 4 vCPUs (AMD EPYC).", "r²SCAN+rVV10 single point, 2 runs (16 atoms): 21 s (80 k-points, light settings) and 27 s (3×3×3 k-mesh, spin-polarised) on 4 vCPUs.", "r²SCAN+rVV10 single point, 7 runs (spin-polarised, light settings): from 10 s to 26 s (both of those: 16 atoms, 80 k-points) on 16 vCPUs (AMD EPYC), summing to 2.0 min.", "r²SCAN+rVV10 relaxation, 5 runs (16 atoms): from 15 s (175 k-points, 2 steps) to 21 s (175 k-points, spin-polarised, 2 steps) on 16 vCPUs (AMD EPYC), summing to 91 s.", "r²SCAN+rVV10 single point with band energies, 3 runs (16 atoms, 175 k-points, spin-polarised): from 20 s (bands at 18 k-points) to 45 s (bands at 64 k-points) on 16 vCPUs (AMD EPYC), summing to 92 s.", "r²SCAN+rVV10 single point with density of states (16 atoms, 36 k-points, 288-point k-mesh for the density of states, spin-polarised): 26 s on 16 vCPUs (AMD EPYC).", "r²SCAN+rVV10+SOC single point with density of states (16 atoms, 36 k-points, 288-point k-mesh for the density of states): 59 s on 16 vCPUs (AMD EPYC).", "r²SCAN+rVV10+SOC single point with band energies (16 atoms, 36 k-points, bands at 13 k-points): 51 s on 16 vCPUs (AMD EPYC).", "Together these used 2.0 vCPU-hours."]}}